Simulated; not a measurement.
{"what": "The passage of one Ag atom through monolayer 1H-TaS₂ with two S vacancies, one in each face and as close as they can be.", "series": ["Metals through monolayer 1H-TaS₂ with two S vacancies, one in each face and as close as they can be (the metal changes)", "Ag through openings in monolayer 1H-TaS₂ (the opening changes)", "Ag through sheets with two chalcogen vacancies, one in each face and as close as they can be (the sheet changes)"], "method": "Plane-wave PAW DFT in our DFT code, with a smooth cutoff about 420 eV, Gaussian smearing of 0.1 eV, a dipole correction and a search for lower electronic states at each minimum and top. Structures, and every value that names no other method, are from rev-vdW-DF2 on a shifted 2×2 k-mesh, at its own lattice constant. The values of r²SCAN+rVV10, RPBE are single points at those structures, and not their own minima or saddles. RPBE has no dispersion. In our tests r²SCAN+rVV10 made cells of this sheet magnetic with no guest, which is probably false and makes that method's values noisy. Each value under energies includes the change that rev-vdW-DF2 gave on a shifted 4×4 k-mesh. The periodic cell is neutral, with one guest, and the sheet free-standing, with no substrate, metal film or field. Energies are static, with no zero-point or thermal terms, and with collinear spin and no spin–orbit coupling.", "search": "The learned potential PET-MAD-S 1.6 proposed the structures: it dropped the atom on up to ten spots of each face (or of one, where they're alike) and put it at 16 random places in the sheet, all within 2.5 Å of the defect's middle, and relaxed 8 ways through, of which 1 had its minima relaxed in DFT. The minima and tops given here were then relaxed in rev-vdW-DF2, with every atom free and the cell fixed, the tops by a climbing elastic band. The atom was also dropped into the widest channel in rev-vdW-DF2 itself. The path is the lowest over all those hops, which may be joined through copies by symmetry. Hops that looked far lower than the highest weren't climbed. No path was tried on which the atom stays behind in place of one of the sheet's, so a lower route may exist.", "lab_check": "The barriers are unchecked, as we found no measured one for a metal's passage through a known opening. Against related measurements, mostly on supported sheets or bulk crystals, r²SCAN+rVV10 missed two of our marks. Taking a top under the free atom's energy plus 0.3 eV as passable, it gave 4 of 5 reported outcomes (3 of them inferred with DFT's help), but not the only one that was blocked, Au at bilayer silica. For K on graphene it gave a binding 46% (0.46 eV) stronger, and a height just over 7% lower, than those on graphite, against marks of 25% and 7%. It met our marks on 6 bond lengths in graphene's holes (1.2% off on average; 4 are EXAFS fits of N-doped carbon powders) and on adatoms' sites and magnetism (5 of 6 right, but not Co's site).", "known_errors": "The search can miss a lower path or minimum. A second one, with other random starts and twice the effort, moved 5 of 58 random cases' barriers by over 0.1 eV: one down by 0.4 eV (53%), and four up by 8 to 14%. Another learned potential led DFT to a barrier over 0.1 eV lower in 2 of 27 (by 4 to 5%), and to such a deeper minimum in 1 of 28 (by 7% of its binding). Cells about twice as large moved 10 barriers by 0.05 eV on average (1.5% of their mean, but 45% of the smallest), and their binding energies by up to 7%, though the cases that depend most on the k-mesh weren't among them. In 4 cases VASP, on the same structures, differed by up to 0.02 eV in the barrier (at most 8%) and up to 0.13 eV in the binding energy (29% of that one).", "definitions": "A minimum counts if the guest has pulled none of the sheet's atoms from its place and lies within 3.3 Å of the defect's axis, or else only where no other was found. A landing is the lowest such one that an atom dropped from that side relaxed into, which can lie within the sheet, or at which the proposed paths stopped at over 2.1 Å from the middle on that side, if the way from there has the same top. A barrier is the path's top over that landing, so it leaves out the energy to get away again afterwards. The binding energy is the free atom's and the empty sheet's, less that of the deepest minimum that counts, which needn't lie on the path. A height is over the sheet's middle plane, as that lies about the atom. The solid metal is fcc Ag.", "empty_sheet": {"cell": "Ta16S30", "unstrained_lattice_constant_A": 3.325, "faces_are_alike": true, "widest_straight_channel_radius_to_the_nuclei_A": 1.89, "cell_moment_muB": {"rev-vdW-DF2": 0.0, "r²SCAN+rVV10": 0.42, "RPBE": 0.0}, "work_function_of_the_upper_face_eV": 5.96, "about": "This is the lowest form that was found from starts near the plain cut. One whose atoms have hopped to other sites could be lower.", "largest_move_as_the_opening_relaxed_A": 0.08}, "free_atom_moment_muB": {"rev-vdW-DF2": 1.0, "r²SCAN+rVV10": 1.0, "RPBE": 1.0}, "outcome": "In rev-vdW-DF2 the cell's moment is 1 μB at the upper landing and 0 at the top, so the barrier assumes that the spin changes freely on the way.", "energies": {"barrier_from_above_eV": {"rev-vdW-DF2": 1.68, "r²SCAN+rVV10": 1.75, "RPBE": 2.12}, "binding_energy_eV": {"rev-vdW-DF2": 2.88, "r²SCAN+rVV10": 3.26, "RPBE": 2.15}, "top_over_the_free_atom_eV": {"rev-vdW-DF2": -1.21, "r²SCAN+rVV10": -1.51, "RPBE": -0.03}, "deepest_minimum_over_the_solid_metal_eV": {"rev-vdW-DF2": -0.12}, "top_over_the_solid_metal_eV": {"rev-vdW-DF2": 1.55}, "deepest_minimum_over_an_adatom_on_the_perfect_sheet_eV": {"rev-vdW-DF2": -0.86, "r²SCAN+rVV10": -1.19, "RPBE": -0.8}, "top_over_an_adatom_on_the_perfect_sheet_eV": {"rev-vdW-DF2": 0.82, "r²SCAN+rVV10": 0.56, "RPBE": 1.32}}, "agreement": {"barrier_from_above": "The 3 functionals span 0.44 eV (26% of rev-vdW-DF2's value), and agree on the sign.", "binding_energy": "The 3 functionals span 1.11 eV (39% of rev-vdW-DF2's value), and agree on the sign.", "top_over_the_free_atom": "The 3 functionals span 1.48 eV (122% of rev-vdW-DF2's value), and agree on the sign."}, "rates": {"about": "log₁₀ of the passages a second of an atom at the upper landing, by Arrhenius's law with an assumed, and not calculated, attempt frequency of 10¹³ per second. It leaves out getting away on the far side, and the atom's leaving by easier ways.", "at_100_C": {"rev-vdW-DF2": -9.7, "r²SCAN+rVV10": -10.6, "RPBE": -15.6, "spread_in_decades": 5.9}, "at_400_C": {"rev-vdW-DF2": 0.4, "r²SCAN+rVV10": -0.1, "RPBE": -2.9, "spread_in_decades": 3.3}}, "landing_from_above": {"height_A": 2.12, "nearest_neighbours_A": {"Ta": [2.84, 2.84, 2.85]}, "guest_hirshfeld_moment_muB": 0.03, "guest_bader_charge_e": -0.09, "largest_move_of_a_sheet_atom_A": 0.04, "cell_moment_muB": {"rev-vdW-DF2": 1.25, "r²SCAN+rVV10": 1.34, "RPBE": 1.36}, "work_function_of_the_upper_face_eV": 5.74}, "top_of_the_path": {"height_A": -0.02, "nearest_neighbours_A": {"Ta": [2.53, 2.54, 2.54]}, "guest_hirshfeld_moment_muB": 0.0, "guest_bader_charge_e": -0.52, "largest_move_of_a_sheet_atom_A": 0.74, "cell_moment_muB": {"rev-vdW-DF2": 0.0, "r²SCAN+rVV10": 0.07, "RPBE": 0.0}, "work_function_of_the_upper_face_eV": 5.84, "energy_of_bending_the_sheet_alone_eV": 1.37}, "path": {"about": "From above to below, in rev-vdW-DF2, without the finer mesh. Energies count from the landing from above, and the images' include the smearing's entropy.", "steps": [{"minimum_eV": 0.0, "height_A": 2.12, "nearest_neighbours_A": {"Ta": [2.84, 2.84, 2.85]}}, {"hop": "climbed", "top_eV": 1.71, "images_height_A": [2.12, 1.76, 1.37, 0.74, -0.02, -0.76, -1.38, -1.77, -2.12], "images_eV": [0.0, 0.06, 0.34, 1.16, 1.73, 1.11, 0.34, 0.06, 0.0], "images_cell_moment_muB": [1.2, 0.0, 0.0, 0.0, 0.0, 0.0, 0.0, 0.0, 1.2]}, {"minimum_eV": 0.0, "height_A": -2.12, "nearest_neighbours_A": {"Ta": [2.84, 2.84, 2.85]}}], "crosses_this_far_from_the_axis_A": 0.0}, "structures": {"about": "Cartesian positions in Å, from rev-vdW-DF2, of the guest and of 24 of the sheet's atoms about its way.", "cell": [[13.302, 0.0, 0.0], [-6.651, 11.52, 0.0], [0.0, 0.0, 17.0]], "empty": ["Ta -1.70 0.98 0.00", "Ta -3.27 3.82 0.00", "S -1.63 2.81 1.59", "S -1.63 2.81 -1.59", "Ta 1.66 -4.81 0.00", "Ta 0.00 -1.87 0.00", "S 1.60 -2.83 1.56", "S 1.60 -2.83 -1.56", "Ta 1.62 0.94 0.00", "S 3.25 0.03 1.56", "S 3.25 0.03 -1.56", "Ta -0.02 3.83 0.00", "S 1.65 2.81 1.55", "S 1.65 2.81 -1.55", "Ta 3.28 -1.90 0.00", "Ta 4.99 0.97 0.00", "Ta 3.32 3.88 0.00", "Ta -4.94 0.92 0.00", "S -3.25 0.01 1.59", "S -3.25 0.01 -1.59", "Ta -1.70 -4.82 0.00", "Ta -3.33 -1.90 0.00", "S -1.61 -2.83 1.55", "S -1.61 -2.83 -1.55"], "landing_from_above": ["Ag -0.02 0.01 2.11", "Ta -1.66 0.96 -0.01", "Ta -3.28 3.81 0.00", "S -1.63 2.83 1.58", "S -1.63 2.82 -1.58", "Ta 1.65 -4.80 0.00", "Ta -0.01 -1.87 -0.01", "S 1.62 -2.83 1.56", "S 1.61 -2.83 -1.56", "Ta 1.62 0.94 -0.01", "S 3.26 0.01 1.56", "S 3.25 0.02 -1.56", "Ta -0.01 3.83 0.00", "S 1.64 2.83 1.56", "S 1.64 2.82 -1.56", "Ta 3.29 -1.90 0.00", "Ta 4.98 0.97 0.00", "Ta 3.32 3.85 0.00", "Ta -4.94 0.93 0.00", "S -3.27 -0.01 1.58", "S -3.25 0.00 -1.58", "Ta -1.68 -4.80 0.00", "Ta -3.32 -1.90 0.00", "S -1.63 -2.83 1.56", "S -1.62 -2.83 -1.56"], "top_of_the_path": ["Ag -0.04 0.02 -0.02", "Ta -2.20 1.27 -0.46", "Ta -3.39 3.85 -0.08", "S -1.67 2.80 1.41", "S -1.63 3.08 -1.82", "Ta 1.64 -4.85 0.03", "Ta 0.01 -2.50 0.23", "S 1.77 -2.95 1.75", "S 1.66 -2.84 -1.51", "Ta 2.17 1.24 0.23", "S 3.44 -0.06 1.75", "S 3.29 -0.02 -1.51", "Ta 0.00 3.88 -0.04", "S 1.61 3.00 1.70", "S 1.69 2.87 -1.54", "Ta 3.37 -1.95 0.08", "Ta 5.02 1.00 0.03", "Ta 3.39 3.83 0.05", "Ta -5.03 1.01 -0.08", "S -3.26 0.04 1.41", "S -3.49 -0.13 -1.82", "Ta -1.62 -4.85 0.05", "Ta -3.36 -1.94 -0.04", "S -1.79 -2.89 1.70", "S -1.64 -2.90 -1.54"]}, "run_times": ["relaxation with rev-vdW-DF2 in our DFT code (3 atoms): 9 s on 8 vCPUs (AMD EPYC).", "starting structures, relaxed by the learned potential PET-MAD-S 1.6 (46 atoms): 27 s on 4 vCPUs (AMD EPYC).", "rev-vdW-DF2 relaxations in our DFT code, with searches for lower electronic states, 17 runs (46 to 47 atoms): 79 to 485 s each on 16 vCPUs (AMD EPYC).", "a search for resting places and paths, by the learned potential PET-MAD-S 1.6 (47 atoms): 401 s on 8 vCPUs (AMD EPYC).", "rev-vdW-DF2 climbing elastic band in our DFT code, with a search for lower electronic states at its top (47 atoms): 1,463 s on 16 vCPUs (AMD EPYC).", "single points in our DFT code, with searches for lower electronic states, by rev-vdW-DF2, r²SCAN+rVV10, RPBE, 4 runs (1 to 47 atoms): 47 to 1,691 s each on 16 vCPUs (AMD EPYC).", "single points in our DFT code, with searches for lower electronic states, by rev-vdW-DF2 (46 atoms): 89 s on 16 vCPUs (AMD EPYC).", "rev-vdW-DF2 relaxation of the solid metal in our DFT code (1 atoms): 14 s on 8 vCPUs (AMD EPYC)."]}